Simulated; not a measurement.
{"formula": "ScNbNi2Sn2", "space_group": "Pmn2_1", "property": "orbital make-up of the electronic states", "method": {"name": "r²SCAN, with Löwdin's projections of the states", "program": "our DFT code", "known_error": "In our tests on 61 crystals, our DFT code and VASP agreed within 0.05 eV on a centre and 1 point on a share nine times in ten, but another choice of orbitals often changes a share by 10 to 60% of itself, and typically moves a centre by 0.1 eV, or by 0.3 for an early metal's d and 0.7 for a metal's p."}, "notes": ["Our DFT code projects the states on free atoms' orbitals, made orthogonal by Löwdin's method, and our own script averages over energy, so counts and shares are approximate.", "A shell's centre is the mean energy of the middle 80% of its filled states, over all its element's atoms, and its marks are the means around their 10% and 90% points. Its count includes its share of the bonds, so a formally empty shell has one too.", "Energies are from the valence-band top, and states are counted down to −12 eV, or −17 for Sc 3d, Nb 4d, Sn 5s and Sn 5p. A shell may have gaps between its marks, so its centre is a mean and needn't be a level. Weight in a distant band can pull a mark far out, and the centre too.", "The shares of the highest filled and the lowest empty state are means over any states that are degenerate with them. Those within 0.3 eV can differ, since a flatter band nearby can outweigh that state.", "The rest of the states lies in shells that aren't named, such as most elements' outer s, or in no orbital, as between the atoms. Most metals' empty p shells aren't projected on, so their neighbours' counts and shares take in part of that weight.", "The d shell of Sc is wide enough to take in part of the neighbours' states, so its weight in the filled states can be too high.", "These states are calculated without spin–orbit coupling, which would split Sn 5p.", "The remaining notes are on the crystal's structure and ground state.", "In an intermetallic compound, boride, carbide or silicide of a transition metal, the gap in r²SCAN can be too wide as well as too narrow."], "structure": {"cell": {"a": 4.254, "b": 8.539, "c": 6.029}, "sites": [["Sc", "2a", 0, 0.1223, 0], ["Nb", "2a", 0, 0.6262, 0.0139], ["Ni", "2a", 0, 0.3844, 0.2686], ["Ni", "2a", 0, 0.8628, 0.245], ["Sn", "2a", 0, 0.1248, 0.4977], ["Sn", "2a", 0, 0.6261, 0.5162]], "relaxed_in": "r²SCAN", "starting_structure": "a calculated one from the Open Quantum Materials Database"}, "values": {"filled_shells": {"Sc 3d": {"electrons_per_atom": 1.9, "centre_eV": -1.77, "lower_mark_eV": -5.2, "upper_mark_eV": -0.4}, "Nb 4d": {"electrons_per_atom": 4.3, "centre_eV": -2.26, "lower_mark_eV": -5.2, "upper_mark_eV": -0.6}, "Ni 3d": {"electrons_per_atom": 8.8, "centre_eV": -2.21, "lower_mark_eV": -3.3, "upper_mark_eV": -1.2}, "Sn 5s": {"electrons_per_atom": 1.4, "centre_eV": -7.81, "lower_mark_eV": -8.9, "upper_mark_eV": -4.4}, "Sn 5p": {"electrons_per_atom": 3.1, "centre_eV": -2.67, "lower_mark_eV": -4.6, "upper_mark_eV": -0.7}}, "shares_within_0.3_eV_of_the_valence_band_top_percent": {"Nb 4d": 31, "Sc 3d": 30, "Sn 5p": 17, "Ni 3d": 16, "the rest": 6}, "shares_within_0.3_eV_of_the_conduction_band_bottom_percent": {"Nb 4d": 35, "Ni 3d": 35, "Sn 5p": 14, "Sc 3d": 12, "the rest": 3}, "shares_of_the_highest_filled_state_percent": {"Sc 3d": 35, "Nb 4d": 24, "Sn 5p": 19, "Ni 3d": 17, "the rest": 5}, "shares_of_the_lowest_empty_state_percent": {"Ni 3d": 41, "Nb 4d": 30, "Sn 5p": 14, "Sc 3d": 14, "the rest": 2}}, "ground_state": {"method": "r²SCAN", "program": "our DFT code", "energy_above_hull_meV_per_atom": 0, "magnetic_order": "none"}, "run_times": {"this_property": ["Our DFT code, r²SCAN single point with density of states (12 atoms, 140 k-points, 819-point k-mesh for the density of states): 60 s on 16 vCPUs (Intel Xeon)."]}}